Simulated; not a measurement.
{"formula": "Cs2MgGe3Se8", "space_group": "P2_12_12_1", "property": "the band gap in the modified Becke–Johnson potential, a semilocal stand-in for a hybrid", "method": {"name": "the mBJ potential, starting from the crystal as relaxed in r²SCAN+rVV10", "program": "VASP 6.6.1", "run_in": "mBJ", "in_general": "Tran and Blaha's potential (2009) is made for gaps. It is self-consistent on the ground state's structure and magnetic order, without spin–orbit coupling. In our tests against measured gaps, it erred by 0.2 eV without bias for 29 common s–p semiconductors, where r²SCAN was 0.55 too low. mBJ averaged 0.7 too low for wide-gap insulators, 0.4 for empty d shells and 1.3 for copper(I). Open d shells can be far off. VASP gives the potential and its levels, and our own scripts find the band edges.", "caveats": ["The authors of mBJ fitted its two parameters to the measured band gaps of 23 solids, and this crystal may have been among them."]}, "structure": {"cell": {"a": 7.677, "b": 12.608, "c": 17.796}, "sites": [["Cs", "4a", 0.2292, 0.1865, 0.3487], ["Cs", "4a", 0.243, 0.122, 0.947], ["Mg", "4a", 0.0151, 0.0013, 0.6531], ["Ge", "4a", 0.0136, 0.5252, 0.3459], ["Ge", "4a", 0.2363, 0.5527, 0.6767], ["Ge", "4a", 0.241, 0.5614, 0.0168], ["Se", "4a", -0.0026, 0.4007, 0.4496], ["Se", "4a", 0.0066, 0.9105, 0.2632], ["Se", "4a", 0.0074, 0.1247, 0.7679], ["Se", "4a", 0.0145, 0.1226, 0.5361], ["Se", "4a", 0.2203, 0.3688, 0.6409], ["Se", "4a", 0.2321, 0.1324, 0.151], ["Se", "4a", 0.2342, 0.3774, 0.0512], ["Se", "4a", 0.2397, 0.3703, 0.8427]], "relaxed_in": "r²SCAN+rVV10", "starting_structure": "a measured one from the Crystallography Open Database"}, "values": {"band_gap_in_mBJ_in_eV": 2.36, "excess_of_the_least_direct_gap_over_the_band_gap_in_mBJ_in_eV": 0.01}, "notes_on_the_results": {"notes": ["Band gap in mBJ, by VASP, on the structure that r²SCAN+rVV10 gave: 2.36 eV, indirect, from Γ to a point near k = (0, 0.39, 0). At their nearest, the two edges' k-points lie 0.19 Å⁻¹ apart. The least direct gap is 2.37 eV, at a point near k = (0, 0.22, 0). Here k is in the reciprocal axes of the conventional cell.", "The potential's strength c, which follows from the cell's mean of |∇ρ|/ρ, is 1.27. Becke and Johnson's own potential has c = 1.", "Band gap in r²SCAN+rVV10 itself, by our DFT code in the ground state: 1.88 eV, direct, at Γ."]}, "run_times": {"this_calculation": ["VASP, mBJ ground state and band-edge search (56 atoms, 8 k-points): 94 min on 60 vCPUs (AMD EPYC)."]}}